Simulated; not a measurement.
{"formula": "C5H4N2O5Pb", "space_group": "P2_1/c", "property": "band gap", "method": {"name": "HSE06, without phonons or spin–orbit coupling, but for the values that name the coupling", "program": "dft", "known_error": "In our tests on 150 semiconductors to which it gave 1 to 4 eV, HSE06 missed the measured gap by 0.3 eV on average, and was up to about 1 eV too narrow in ionic ones."}, "notes": ["The change that spin–orbit coupling makes to the gap is from HSE06 made self-consistent with it.", "Coordinates of k are in the reciprocal axes of the conventional cell.", "The remaining notes are on the crystal's structure and ground state.", "Another structure of this formula may hold other molecules, as an isomer does, and then isn't a form of the same compound."], "values": {"band_gap_eV": 3.84, "gap_type": "direct", "valence_top_at": "zone-boundary point k = (0.5, 0, 0)", "conduction_bottom_at": "zone-boundary point k = (0.5, 0, 0)", "least_direct_gap_eV": 3.84, "band_gap_with_spin_orbit_eV": 3.81, "least_direct_gap_with_spin_orbit_eV": 3.81}, "structure": {"cell": {"a": 6.99, "b": 16.444, "c": 6.324, "beta": 111.05}, "sites": [["Pb", "4e", 0.2238, 0.0694, 0.4686], ["C", "4e", 0.0791, 0.7486, 0.7792], ["C", "4e", 0.2373, 0.6126, 0.8464], ["C", "4e", 0.2535, 0.6299, 0.3346], ["C", "4e", 0.2556, 0.7013, 0.8458], ["C", "4e", 0.449, 0.7424, 0.9114], ["O", "4e", 0.0601, 0.5808, 0.7923], ["O", "4e", 0.2447, 0.0717, 0.0917], ["O", "4e", 0.2595, 0.5542, 0.3297], ["O", "4e", 0.3754, 0.2127, 0.526], ["O", "4e", 0.3946, 0.5674, 0.9037], ["N", "4e", 0.0723, 0.6707, 0.2719], ["N", "4e", 0.4324, 0.6738, 0.4019], ["H", "4e", 0.0693, 0.2188, 0.7739], ["H", "4e", 0.1151, 0.0824, 0.9623], ["H", "4e", 0.2867, 0.019, 0.0495], ["H", "4e", 0.4357, 0.1409, 0.072]], "relaxed_in": "r²SCAN+rVV10", "starting_structure": "a measured one from the Crystallography Open Database"}, "ground_state": {"method": "r²SCAN+rVV10", "program": "dft", "energy_above_hull_meV_per_atom": 95, "band_gap_eV": 3.03, "band_gap_with_spin_orbit_eV": 3.01, "magnetic_order": "none"}, "notes_on_the_results": {"notes": ["The valence bands are as high at a point near k = (0.52, 0, −0.14), to within 0.01 eV.", "The remaining notes are on the crystal's structure and ground state.", "Another structure of this formula, a measured one (COD 2015677) in space group P2_1/c too but with its atoms arranged differently, lies 26 meV per atom above the crystal."]}, "run_times": {"this_property": ["HSE06 single point with band energies (68 atoms, 10 k-points, bands at 7 k-points): 19 s on 32 vCPUs (AMD EPYC).", "HSE06 single point with band energies (68 atoms, 9 k-points, bands at 2 k-points): 29 s on 16 vCPUs (AMD EPYC).", "HSE06+SOC single point with band energies (68 atoms, 9 k-points, bands at 2 k-points): 2.6 min on 32 vCPUs (AMD EPYC).", "Together these used 1.7 vCPU-hours."]}}